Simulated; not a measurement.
{"formula": "Ca5ZnO6", "space_group": "C2/m", "property": "doping limits", "method": {"name": "r²SCAN supercells of the charged native defects, at one k-point, corrected for their size, and set against HSE06's band edges", "program": "VASP 6.6.1, with our DFT code for the band edges and the permittivity, and pydefect 0.10.1 for the correction", "known_error": "Where two crystals' limits differed by 0.75 eV or more, the one with the lower value had reached the higher measured carrier density in 26 of 26 p-type pairs, mostly against three oxides, and 36 of 47 n-type ones, and in wide gaps the limits can be too hopeful by 0.7 eV or more."}, "notes": ["The limits are from vacancies of Ca, Zn and O; interstitial Ca, Zn and O; the antisites O on Ca, O on Zn, Ca on O and Zn on O. Net charges are in brackets, with any spin. With its electrons paired, each is taken at its usual charges, or, if it has none, at growing charges of both signs, up to one that is too great for it, and beyond 4 only as far as its ions' full charges lead. Unpaired electrons are tried where one of those states has a level for them. A listed state needn't be the defect's stable one anywhere in the gap, and at a high charge may include carriers that the host traps beside it. The supercell has 72 atoms, and its images lie 10.0 Å apart. There, at one mean-value k-point, away from Γ, VASP relaxed 103 defect structures with PBEsol, and then, with r²SCAN, each defect's best at each charge that it held. A relaxation stops, often at its first step in the second functional, once it is predicted to gain under 4 meV more in the first or 8 meV in the second, and that gain is counted. One that runs out of steps may have up to 50 meV left. The size correction (after Kumagai and Oba) uses a static permittivity of 27 to 72 by axis.", "A limit is the Fermi level at which the first of these native defects costs nothing, and says nothing of whether a dopant dissolves or is shallow.", "The remaining notes are on the crystal's structure and ground state.", "The gap in r²SCAN is typically 20 to 30% too narrow, by our tests."], "caution": "Some of these results are doubtful; see the notes after them.", "structure": {"cell": {"a": 5.769, "b": 10.009, "c": 5.758, "beta": 109.37}, "sites": [["Ca", "2a", 0, 0, 0], ["Ca", "4g", 0, 0.3361, 0], ["Ca", "4h", 0, 0.1672, 0.5], ["Zn", "2d", 0, 0.5, 0.5], ["O", "4i", 0.2589, 0, 0.7417], ["O", "8j", 0.2444, 0.3381, 0.7465]], "relaxed_in": "r²SCAN", "starting_structure": "a calculated one from the Alexandria database"}, "values": {"host_band_gap_eV": 5.14, "p_type_limit_above_valence_band_eV": 0.64, "n_type_limit_below_conduction_band_eV": 1.58, "growth_for_these_limits": "the best for each doping"}, "ground_state": {"method": "r²SCAN", "program": "our DFT code", "energy_above_hull_meV_per_atom": 58, "magnetic_order": "none"}, "notes_on_the_results": {"notes": ["Aligned by the mean electrostatic potential, HSE06's valence-band top lies 0.73 eV below r²SCAN's, and its conduction-band bottom 0.24 eV above r²SCAN's, whose gap is 4.17 eV with the supercell's settings. The chemical potentials are bounded by the crystal's competing phases, calculated in our DFT code with r²SCAN at 0 K, and by O₂ at 1000 K and 1 bar, with free energies from CODATA and the NIST-JANAF tables. Any lower form of its own formula is ignored. These energies put the crystal 58 meV per atom above its competing phases of other formulas, so it is taken as level with them, which narrows the chemical potentials' range or fixes them. No growth is in equilibrium with so unstable a crystal. Its own atoms' chemical potentials are on average 0.06 eV higher than those that are used, and one element's may be many times that, which could shift a limit either way.", "p-type limit: 0.64 eV, counted from the valence-band top into the gap. With the Fermi level there, interstitial Zn (2+) costs nothing. This is with chemical potentials, counted from the elements at 0 K, of −5.34 eV for Ca, −2.17 eV for Zn and −1.10 eV for O, in equilibrium with O₂ gas at 1000 K and 1 bar, solid CaO from the Materials Project and solid ZnO from the Materials Project.", "In that growth, with the Fermi level at the valence-band top, the formation energies, in the order in which the donors would pin it, are −1.28 eV for interstitial Zn (2+), −1.15 eV for the O vacancy (2+), −1.02 eV for Zn on O (4+), 0.05 eV for interstitial Ca (2+), 0.16 eV for Ca on O (4+), 0.45 eV for Zn on O (3+, spin 1/2), 2.49 eV for Ca on O (3+, spin 1/2), 2.39 eV for Zn on O (2+), 1.68 eV for the O vacancy (+, spin 1/2), 3.64 eV for O on Ca (2+), 2.21 eV for interstitial Zn (+, spin 1/2), 4.91 eV for O on Zn (2+), 6.38 eV for Ca on O (2+), 4.01 eV for O on Zn (+, spin 1/2), 4.13 eV for O on Ca (+, spin 1/2) and 6.39 eV for Zn on O (+, spin 1/2). Where a defect costs more at a greater charge, by these energies it never takes that charge with the Fermi level in the gap. Interstitial Zn (2+) has 3 O at 1.90 Å and 1 Zn at 2.29 Å, and one Zn atom has moved 1.1 Å away from it.", "n-type limit: 1.58 eV, counted from the conduction-band bottom into the gap. With the Fermi level there, the Ca vacancy (2−) costs nothing. This is with chemical potentials, counted from the elements at 0 K, of −3.16 eV for Ca, 0.00 eV for Zn and −3.27 eV for O, in equilibrium with elemental Zn, solid CaO from the Materials Project and solid ZnO from the Materials Project.", "In that growth, with the Fermi level at the conduction-band bottom, the formation energies, in the order in which the acceptors would pin it, are −3.15 eV for the Ca vacancy (2−), −2.86 eV for the Zn vacancy (2−), −3.18 eV for O on Ca (4−), −1.18 eV for O on Ca (3−, spin 1/2), −0.69 eV for O on Zn (4−), −0.02 eV for O on Zn (3−, spin 1/2), 0.01 eV for interstitial O (2−), 0.52 eV for O on Ca (2−), 1.19 eV for O on Zn (2−), 5.04 eV for Zn on O (4−, spin 1), 5.90 eV for Zn on O (3−, spin 1/2), 2.00 eV for interstitial O (−, spin 1/2), 2.01 eV for the Zn vacancy (−, spin 1/2), 5.49 eV for Zn on O (2−, spin 1), 15.53 eV for Ca on O (4−), 4.86 eV for O on Zn (−, spin 1/2), 5.18 eV for O on Ca (−, spin 1/2), 11.03 eV for Ca on O (2−), 5.72 eV for Zn on O (−, spin 1/2) and 7.49 eV for Ca on O (−, spin 3/2). Where a defect costs more at a greater charge, by these energies it never takes that charge with the Fermi level in the gap. For a lower form of O on Ca (4−) there is only a rough estimate from PBEsol, by which it would pin the Fermi level later. Around the Ca vacancy (2−), its 6 nearest O (at first 2.35 to 2.43 Å away) move by 0.1 to 0.3 Å outwards.", "HSE06 often falls short in a gap this wide. DD-RSH-CAM, a hybrid whose exact exchange follows the crystal's screening in r²SCAN, puts the band edges 6.6 eV apart, by our DFT code and without spin–orbit coupling. In oxides that is often 0.5 eV or more too wide. With its edges in place of HSE06's, the same defects would give a p-type limit of 1.65 eV and an n-type limit of 1.99 eV. In our tests on four oxides and nitrides, published n-type limits lay within about 0.2 eV of DD-RSH-CAM's, and three p-type ones between the two hybrids'.", "O on Ca (4+), O on Ca (3+), O on Zn (4+) and O on Zn (3+) are left out, since each doesn't hold that charge here, and takes electrons from the valence band or from distant atoms. Ca on O (3−) is left out, since it doesn't hold that charge here, and gives electrons to the conduction band or to distant atoms. Whether a defect holds a charge was tested only in PBEsol or r²SCAN, so a state that is left out might be held with the Fermi level between r²SCAN's band edge and HSE06's. The p-type limit lies beyond r²SCAN's own band edge, so such a state could pin the Fermi level sooner. One of the runs for O on Ca (2+) gave no usable energy, so a cheaper form may have been missed. A hole or an electron in a wide orbital that is made of a band's own states is taken to move with that band's edge from r²SCAN to HSE06. The formation energies above include that change, which is 1.47 eV for O on Zn (2+), 0.73 eV for the Zn vacancy (−, spin 1/2) and 0.73 eV for O on Ca (−, spin 1/2)."]}, "run_times": {"this_property": ["Our DFT code, r²SCAN single point (12 atoms, 4×4×4 k-mesh): 4 s on 4 vCPUs (AMD EPYC 9R45).", "Our DFT code, HSE06 single point with band energies (12 atoms, 36 k-points, bands at 4 k-points): 48 s on 16 vCPUs (AMD EPYC).", "Our DFT code, r²SCAN single point with band energies (12 atoms, 5×5×5 k-mesh, bands at 4 k-points): 12 s on 4 vCPUs (AMD EPYC).", "Our DFT code, r²SCAN DFPT Γ-point phonons, permittivity and Born charges with their ground state (12 atoms, 4×4×4 k-mesh, further k-points of its own for the field's response): 31 s on 16 vCPUs (AMD EPYC).", "pydefect, finite-size charge corrections, 140 runs: 2 to 3 s each on 4 vCPUs, summing to 5.0 min.", "Our DFT code, r²SCAN DFPT permittivity and Born charges with their ground state (12 atoms, 4×4×4 k-mesh, further k-points of its own for the field's response): 17 s on 16 vCPUs (AMD EPYC).", "Our DFT code, RPA@r²SCAN dielectric matrix at one q-point with its ground state (12 atoms, 5 k-points, 654 empty bands, 150 eV screening cutoff): 7 s on 16 vCPUs (AMD EPYC).", "Our DFT code, DD-RSH-CAM single point (12 atoms, 36 k-points): 29 s on 16 vCPUs (AMD EPYC).", "Our DFT code, DD-RSH-CAM's screened stand-in single point with band energies (12 atoms, 36 k-points, bands at 4 k-points): 54 s on 16 vCPUs (AMD EPYC).", "Its runs, timed or not, include those on the perfect crystal, and any on an element, but not those behind its hull of competing phases."]}}